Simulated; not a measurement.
{"material": "amorphous HfO₂ on Ge", "family": "amorphous insulators on silicon, germanium and other cubic channels", "design": {"channel": "Ge", "host": "Hf", "guest": null, "share": 0.1, "nitrogen": 0}, "what": "one periodic stack of amorphous HfO₂ and Ge(001), with two interfaces", "formula": "Hf41Ge88O98", "method": "A stack is periodic, with two abrupt interfaces on Ge(001), and has no native oxide, interlayer, hydrogen or fixed charge. The insulator has just enough extra anions to take the electrons of the faces' cut bonds. The insulator was melted and quenched between the faces by the learned potential PET-MAD, with every mass set to 25 u, under restraints that keep the channel whole, its back bonds free of anions, the anions apart and the film unpolarised. Then r²SCAN relaxed it for up to about eight steps at one k-point, with the channel's inner planes held, and lined up the two sides by the potentials at their atoms. The insulator's edges are medians over 6 cells of the glass alone, which PET-MAD quenched and r²SCAN relaxed. They are from PBE0 with 1/ε∞ of exact exchange, in one snapshot of PET-MAD's zero-point and 300 K vibrations. The channel's edges are HSE06's at r²SCAN's lattice, with the valence edge raised as spin–orbit coupling raises r²SCAN's. The code is our DFT code, but for the channel's lattice and spin–orbit shift and the glass's ε∞, which are VASP's.", "check_against_measurements": {"summary": "This method failed its check, against internal photoemission from one group on 12 channels and photoemission from seven groups on silicon. Between channels, a change in the insulator's conduction edge over the channel's valence edge was 0.68 eV off (root mean square), where 0.5 was allowed and predicting no change gives 0.70. A change of insulator was 0.69 eV off for electrons, against 0.64, and 0.87 for holes, against 0.92. Without silica, both were about twice as far off as predicting no change. Against internal photoemission, the conduction edges of insulators other than silica lay 0.5 eV too low on silicon, on average, and 0.5 eV too high on germanium. Barriers for holes were 0.7 eV too high on average, and Al₂O₃'s and HfO₂'s on silicon 0.9 to 2.3 eV too high. Nine of the alloy channels weren't compared, SiGe among them. The channel's gap, which the barrier for electrons subtracts, is unchecked, as are the density, the permittivity and the bonds.", "properties": {}}, "caveats": ["The potential feels no long-range field, and it sets where the ions near the interface end up, and so the interface's dipole. Melting eight pairs again in r²SCAN moved their mean barriers by up to 0.7 eV, and the standard errors leave that out.", "A stack has a gap if r²SCAN gives it over 0.3 eV at its one k-point. The others are averaged in, and the mean is unsound if they are the majority.", "By our own rule, a cell is partly crystallised if its cations' strongest Bragg peak is over half a perfect crystal's. Glassy ones have 0.15 to 0.4 of it, and some lie between.", "The hybrid's gaps of these glasses can miss those of real films by about 2 eV either way. Silica's is 9.9 eV against a measured 8.9 (Afanas'ev and Stesmans, 2000)."], "against_photoemission": "In this design's mean, the insulator's conduction edge over the channel's valence edge is 0.64 eV above one group's measured value, and the barrier for holes is within 0.1 eV of what follows from that group's gap of the insulator.", "this_stack": {"electron_barrier_ev": 2.842, "hole_barrier_ev": 2.774, "r2scan_gap_at_one_k_point_ev": 0.654}, "mean_of_all_stacks": {"electron_barrier_ev": 2.696, "hole_barrier_ev": 2.919, "percent_with_a_gap": 90.0}, "partly_crystallised": false, "strongest_bragg_peak_of_the_cations": 0.303, "mean_atom_of_the_channel_faces": {"bonds_to_insulator_anions": 2.125, "bonds_to_insulator_cations": 0.0, "bonds_along_the_face": 0.0, "share_with_under_four_bonds": 0.0}, "largest_force_left_ev_angstrom": 0.124, "quench_ps": 13.8, "structure_from_learned_potential": {"lattice_angstrom": [[11.361, 0.0, 0.0], [0.0, 11.361, 0.0], [0.0, 0.0, 31.105]], "sites_fractional": [["Ge", 0.9756, 0.9702, 0.4566], ["Ge", 0.2825, 0.2639, 0.4569], ["Ge", 0.9988, 0.4571, 0.4622], ["Ge", 0.3102, 0.7677, 0.4743], ["Ge", 0.5177, 0.9785, 0.4547], ["Ge", 0.7585, 0.2725, 0.4632], ["Ge", 0.4954, 0.4775, 0.458], ["Ge", 0.7555, 0.753, 0.4483], ["Ge", 0.1374, 0.3688, 0.4105], ["Ge", 0.391, 0.1198, 0.4139], ["Ge", 0.1367, 0.8589, 0.419], ["Ge", 0.3772, 0.6237, 0.4163], ["Ge", 0.6325, 0.3749, 0.4103], ["Ge", 0.8701, 0.1257, 0.4158], ["Ge", 0.6296, 0.8689, 0.4019], ["Ge", 0.8915, 0.6112, 0.416], ["Ge", 0.0003, 0.2467, 0.3676], ["Ge", 0.2506, 0.998, 0.3698], ["Ge", 0.0051, 0.7472, 0.3685], ["Ge", 0.2516, 0.5043, 0.3667], ["Ge", 0.5028, 0.2501, 0.3661], ["Ge", 0.7543, 0.0057, 0.3645], ["Ge", 0.495, 0.743, 0.3645], ["Ge", 0.7566, 0.5035, 0.3668], ["Ge", 0.125, 0.125, 0.3196], ["Ge", 0.375, 0.375, 0.3196], ["Ge", 0.125, 0.625, 0.3196], ["Ge", 0.375, 0.875, 0.3196], ["Ge", 0.625, 0.125, 0.3196], ["Ge", 0.875, 0.375, 0.3196], ["Ge", 0.625, 0.625, 0.3196], ["Ge", 0.875, 0.875, 0.3196], ["Ge", 0.0, 0.0, 0.2739], ["Ge", 0.25, 0.25, 0.2739], ["Ge", 0.0, 0.5, 0.2739], ["Ge", 0.25, 0.75, 0.2739], ["Ge", 0.5, 0.0, 0.2739], ["Ge", 0.75, 0.25, 0.2739], ["Ge", 0.5, 0.5, 0.2739], ["Ge", 0.75, 0.75, 0.2739], ["Ge", 0.125, 0.375, 0.2283], ["Ge", 0.375, 0.125, 0.2283], ["Ge", 0.125, 0.875, 0.2283], ["Ge", 0.375, 0.625, 0.2283], ["Ge", 0.625, 0.375, 0.2283], ["Ge", 0.875, 0.125, 0.2283], ["Ge", 0.625, 0.875, 0.2283], ["Ge", 0.875, 0.625, 0.2283], ["Ge", 0.0, 0.25, 0.1826], ["Ge", 0.25, 0.0, 0.1826], ["Ge", 0.0, 0.75, 0.1826], ["Ge", 0.25, 0.5, 0.1826], ["Ge", 0.5, 0.25, 0.1826], ["Ge", 0.75, 0.0, 0.1826], ["Ge", 0.5, 0.75, 0.1826], ["Ge", 0.75, 0.5, 0.1826], ["Ge", 0.125, 0.125, 0.137], ["Ge", 0.375, 0.375, 0.137], ["Ge", 0.125, 0.625, 0.137], ["Ge", 0.375, 0.875, 0.137], ["Ge", 0.625, 0.125, 0.137], ["Ge", 0.875, 0.375, 0.137], ["Ge", 0.625, 0.625, 0.137], ["Ge", 0.875, 0.875, 0.137], ["Ge", 0.0047, 0.9967, 0.0861], ["Ge", 0.2475, 0.2492, 0.0911], ["Ge", 0.0005, 0.4961, 0.0889], ["Ge", 0.2433, 0.7544, 0.0889], ["Ge", 0.4987, 0.0047, 0.0937], ["Ge", 0.7539, 0.2476, 0.0912], ["Ge", 0.4956, 0.5033, 0.0926], ["Ge", 0.7571, 0.7418, 0.09], ["Ge", 0.1056, 0.3501, 0.0438], ["Ge", 0.3717, 0.1186, 0.0466], ["Ge", 0.1196, 0.8657, 0.0349], ["Ge", 0.3695, 0.6252, 0.0466], ["Ge", 0.6135, 0.3658, 0.0514], ["Ge", 0.8781, 0.1284, 0.0418], ["Ge", 0.634, 0.8848, 0.0533], ["Ge", 0.8663, 0.6083, 0.0394], ["Ge", 0.9366, 0.2685, 0.9827], ["Ge", 0.281, 0.9789, 0.9959], ["Ge", 0.9754, 0.7376, 0.9891], ["Ge", 0.2607, 0.4647, 0.0084], ["Ge", 0.505, 0.2379, 0.0024], ["Ge", 0.7297, 0.017, 0.0002], ["Ge", 0.4946, 0.7766, 0.0114], ["Ge", 0.7226, 0.4697, 0.9974], ["O", 0.4628, 0.1186, 0.8747], ["O", 0.2911, 0.207, 0.8262], ["O", 0.5819, 0.5758, 0.7945], ["O", 0.2716, 0.0725, 0.951], ["O", 0.3917, 0.7276, 0.5241], ["O", 0.4619, 0.687, 0.5995], ["O", 0.8929, 0.8657, 0.7847], ["Hf", 0.8271, 0.688, 0.5916], ["O", 0.8422, 0.4434, 0.8862], ["O", 0.5646, 0.2231, 0.7956], ["O", 0.2322, 0.622, 0.5948], ["Hf", 0.2813, 0.1491, 0.8939], ["Hf", 0.3085, 0.7835, 0.5834], ["O", 0.6067, 0.1081, 0.9831], ["O", 0.4086, 0.4176, 0.5708], ["O", 0.1194, 0.7275, 0.5313], ["Hf", 0.7805, 0.2085, 0.578], ["O", 0.6053, 0.9821, 0.5007], ["O", 0.5862, 0.7609, 0.9651], ["O", 0.6322, 0.2777, 0.873], ["O", 0.397, 0.8019, 0.709], ["Hf", 0.0674, 0.5741, 0.5614], ["Hf", 0.6994, 0.5335, 0.7502], ["Hf", 0.9477, 0.3923, 0.7715], ["O", 0.1166, 0.2065, 0.8817], ["O", 0.4256, 0.7832, 0.8462], ["O", 0.8593, 0.8273, 0.9699], ["Hf", 0.6804, 0.5318, 0.891], ["O", 0.2882, 0.5626, 0.8648], ["Hf", 0.4382, 0.6065, 0.8251], ["O", 0.1312, 0.8366, 0.6121], ["O", 0.6001, 0.014, 0.631], ["O", 0.0737, 0.4742, 0.8703], ["O", 0.4085, 0.3516, 0.479], ["O", 0.7956, 0.1866, 0.6419], ["O", 0.1733, 0.6528, 0.6928], ["Hf", 0.3049, 0.4746, 0.6139], ["Hf", 0.7844, 0.9643, 0.8184], ["Hf", 0.7346, 0.2429, 0.821], ["O", 0.0241, 0.0057, 0.5082], ["Hf", 0.9207, 0.019, 0.9026], ["Hf", 0.5123, 0.3046, 0.5411], ["Hf", 0.5653, 0.6609, 0.5458], ["O", 0.6419, 0.503, 0.6935], ["O", 0.4161, 0.0165, 0.7808], ["O", 0.9341, 0.2701, 0.827], ["O", 0.6152, 0.9512, 0.8099], ["Hf", 0.451, 0.7839, 0.9145], ["O", 0.4232, 0.1595, 0.5394], ["Hf", 0.034, 0.9366, 0.7456], ["Hf", 0.6133, 0.1252, 0.912], ["O", 0.0878, 0.7064, 0.8659], ["Hf", 0.502, 0.9034, 0.6708], ["O", 0.5611, 0.9323, 0.9019], ["O", 0.8999, 0.8319, 0.5602], ["O", 0.4673, 0.0622, 0.6981], ["O", 0.6112, 0.2688, 0.5942], ["O", 0.9187, 0.1814, 0.9315], ["Hf", 0.071, 0.8836, 0.5521], ["Hf", 0.426, 0.4384, 0.9326], ["Hf", 0.1331, 0.879, 0.8591], ["O", 0.7878, 0.0506, 0.5587], ["O", 0.5122, 0.4747, 0.8717], ["O", 0.9339, 0.2695, 0.5621], ["O", 0.3848, 0.899, 0.4627], ["O", 0.7653, 0.0993, 0.8655], ["Hf", 0.4496, 0.96, 0.8368], ["O", 0.6485, 0.9399, 0.719], ["Hf", 0.1156, 0.1818, 0.8132], ["O", 0.4136, 0.5123, 0.66], ["O", 0.1456, 0.4098, 0.5914], ["O", 0.6679, 0.7301, 0.4947], ["Hf", 0.3293, 0.0752, 0.5839], ["O", 0.992, 0.621, 0.6191], ["Hf", 0.9852, 0.3294, 0.8919], ["O", 0.6861, 0.2622, 0.5145], ["O", 0.2702, 0.9919, 0.859], ["Hf", 0.0536, 0.746, 0.6608], ["Hf", 0.7436, 0.9062, 0.531], ["Hf", 0.1022, 0.275, 0.5525], ["O", 0.4012, 0.6237, 0.9341], ["O", 0.2536, 0.9262, 0.5487], ["O", 0.0222, 0.3704, 0.9531], ["O", 0.8862, 0.99, 0.7069], ["O", 0.6224, 0.7584, 0.6692], ["O", 0.3946, 0.871, 0.9791], ["Hf", 0.7783, 0.8282, 0.7011], ["Hf", 0.2104, 0.6358, 0.9149], ["O", 0.8993, 0.5932, 0.5458], ["O", 0.7961, 0.3388, 0.9806], ["O", 0.9233, 0.2792, 0.7261], ["O", 0.3695, 0.431, 0.8055], ["O", 0.6251, 0.4919, 0.9501], ["O", 0.1358, 0.8379, 0.7889], ["Hf", 0.8195, 0.1553, 0.7034], ["O", 0.7531, 0.0005, 0.9421], ["O", 0.1481, 0.8802, 0.7027], ["O", 0.6753, 0.7903, 0.5717], ["O", 0.6678, 0.5783, 0.5953], ["O", 0.8038, 0.6473, 0.92], ["O", 0.3978, 0.3861, 0.9967], ["O", 0.2978, 0.6356, 0.7838], ["O", 0.5196, 0.2669, 0.9459], ["O", 0.8781, 0.5312, 0.7401], ["O", 0.7499, 0.7061, 0.7477], ["Hf", 0.5634, 0.5997, 0.6487], ["O", 0.0917, 0.0926, 0.7614], ["O", 0.3966, 0.1831, 0.6278], ["O", 0.6066, 0.6949, 0.8868], ["O", 0.267, 0.7992, 0.9084], ["O", 0.8441, 0.8753, 0.4729], ["O", 0.0439, 0.6555, 0.946], ["O", 0.347, 0.3182, 0.8956], ["O", 0.824, 0.8766, 0.8754], ["Hf", 0.5594, 0.1675, 0.6497], ["O", 0.3803, 0.9152, 0.6193], ["Hf", 0.7239, 0.8095, 0.9235], ["O", 0.8607, 0.7837, 0.6465], ["Hf", 0.1966, 0.4988, 0.8133], ["Hf", 0.566, 0.0714, 0.7524], ["O", 0.7686, 0.1091, 0.7775], ["O", 0.0052, 0.0198, 0.843], ["O", 0.6472, 0.195, 0.7091], ["Hf", 0.9231, 0.6825, 0.7743], ["Hf", 0.2504, 0.7558, 0.735], ["O", 0.054, 0.5616, 0.7841], ["O", 0.0792, 0.4544, 0.5114], ["O", 0.1907, 0.2307, 0.4994], ["O", 0.0567, 0.9252, 0.9158], ["O", 0.7652, 0.3929, 0.7888], ["O", 0.1218, 0.3463, 0.7888], ["O", 0.1706, 0.1434, 0.585], ["O", 0.9595, 0.7678, 0.7179], ["Hf", 0.9458, 0.6058, 0.883], ["O", 0.556, 0.5047, 0.5103], ["Hf", 0.4469, 0.3007, 0.837], ["O", 0.8821, 0.361, 0.476], ["O", 0.8519, 0.6347, 0.8315], ["O", 0.2433, 0.485, 0.9517]]}, "structure_after_r2scan": {"lattice_angstrom": [[11.361, 0.0, 0.0], [0.0, 11.361, 0.0], [0.0, 0.0, 31.105]], "sites_fractional": [["Ge", 0.9746, 0.9735, 0.4546], ["Ge", 0.2792, 0.2665, 0.4553], ["Ge", 0.9969, 0.46, 0.4593], ["Ge", 0.3096, 0.7716, 0.4694], ["Ge", 0.5155, 0.9808, 0.4525], ["Ge", 0.7564, 0.2755, 0.4617], ["Ge", 0.4936, 0.478, 0.4561], ["Ge", 0.7555, 0.7567, 0.4464], ["Ge", 0.1362, 0.3705, 0.4091], ["Ge", 0.3903, 0.1234, 0.4135], ["Ge", 0.1348, 0.8627, 0.4186], ["Ge", 0.3779, 0.6238, 0.4155], ["Ge", 0.6311, 0.3764, 0.4095], ["Ge", 0.8683, 0.1271, 0.4154], ["Ge", 0.6287, 0.8703, 0.4009], ["Ge", 0.8905, 0.6147, 0.4155], ["Ge", 0.9995, 0.2471, 0.3666], ["Ge", 0.2521, 0.9997, 0.3691], ["Ge", 0.0062, 0.7483, 0.3678], ["Ge", 0.2513, 0.505, 0.3656], ["Ge", 0.5024, 0.2512, 0.3651], ["Ge", 0.7544, 0.0063, 0.3635], ["Ge", 0.4954, 0.7433, 0.3636], ["Ge", 0.7564, 0.5042, 0.366], ["Ge", 0.125, 0.125, 0.3196], ["Ge", 0.375, 0.375, 0.3196], ["Ge", 0.125, 0.625, 0.3196], ["Ge", 0.375, 0.875, 0.3196], ["Ge", 0.625, 0.125, 0.3196], ["Ge", 0.875, 0.375, 0.3196], ["Ge", 0.625, 0.625, 0.3196], ["Ge", 0.875, 0.875, 0.3196], ["Ge", 0.0, 0.0, 0.2739], ["Ge", 0.25, 0.25, 0.2739], ["Ge", 0.0, 0.5, 0.2739], ["Ge", 0.25, 0.75, 0.2739], ["Ge", 0.5, 0.0, 0.2739], ["Ge", 0.75, 0.25, 0.2739], ["Ge", 0.5, 0.5, 0.2739], ["Ge", 0.75, 0.75, 0.2739], ["Ge", 0.125, 0.375, 0.2283], ["Ge", 0.375, 0.125, 0.2283], ["Ge", 0.125, 0.875, 0.2283], ["Ge", 0.375, 0.625, 0.2283], ["Ge", 0.625, 0.375, 0.2283], ["Ge", 0.875, 0.125, 0.2283], ["Ge", 0.625, 0.875, 0.2283], ["Ge", 0.875, 0.625, 0.2283], ["Ge", 0.0, 0.25, 0.1826], ["Ge", 0.25, 0.0, 0.1826], ["Ge", 0.0, 0.75, 0.1826], ["Ge", 0.25, 0.5, 0.1826], ["Ge", 0.5, 0.25, 0.1826], ["Ge", 0.75, 0.0, 0.1826], ["Ge", 0.5, 0.75, 0.1826], ["Ge", 0.75, 0.5, 0.1826], ["Ge", 0.125, 0.125, 0.137], ["Ge", 0.375, 0.375, 0.137], ["Ge", 0.125, 0.625, 0.137], ["Ge", 0.375, 0.875, 0.137], ["Ge", 0.625, 0.125, 0.137], ["Ge", 0.875, 0.375, 0.137], ["Ge", 0.625, 0.625, 0.137], ["Ge", 0.875, 0.875, 0.137], ["Ge", 0.0013, 0.9998, 0.0863], ["Ge", 0.2443, 0.2511, 0.0907], ["Ge", 0.998, 0.4976, 0.0885], ["Ge", 0.2415, 0.7566, 0.089], ["Ge", 0.4973, 0.0066, 0.0936], ["Ge", 0.7511, 0.2503, 0.0914], ["Ge", 0.4926, 0.5055, 0.0927], ["Ge", 0.7549, 0.7444, 0.0899], ["Ge", 0.1029, 0.3533, 0.0423], ["Ge", 0.3699, 0.1222, 0.0462], ["Ge", 0.1156, 0.8693, 0.0346], ["Ge", 0.367, 0.6279, 0.0457], ["Ge", 0.6086, 0.3673, 0.0515], ["Ge", 0.8733, 0.1318, 0.0411], ["Ge", 0.631, 0.8863, 0.0521], ["Ge", 0.8627, 0.6112, 0.0383], ["Ge", 0.9363, 0.2756, 0.9834], ["Ge", 0.2759, 0.9845, 0.9957], ["Ge", 0.9708, 0.7427, 0.9887], ["Ge", 0.2569, 0.4689, 0.0084], ["Ge", 0.4997, 0.2432, 0.0019], ["Ge", 0.7217, 0.0237, 0.0005], ["Ge", 0.4887, 0.7816, 0.0113], ["Ge", 0.7178, 0.4693, 0.9976], ["O", 0.4544, 0.126, 0.873], ["O", 0.2845, 0.2141, 0.825], ["O", 0.5692, 0.5828, 0.7913], ["O", 0.2673, 0.0766, 0.9501], ["O", 0.384, 0.7338, 0.5198], ["O", 0.4611, 0.7031, 0.5956], ["O", 0.8804, 0.8742, 0.7825], ["Hf", 0.8245, 0.6974, 0.5897], ["O", 0.8329, 0.447, 0.8848], ["O", 0.5573, 0.2312, 0.7946], ["O", 0.2337, 0.6258, 0.5915], ["Hf", 0.2741, 0.1541, 0.8931], ["Hf", 0.3045, 0.7916, 0.581], ["O", 0.6005, 0.1146, 0.9826], ["O", 0.4032, 0.424, 0.5693], ["O", 0.1189, 0.7384, 0.5298], ["Hf", 0.7753, 0.2168, 0.578], ["O", 0.6042, 0.9864, 0.498], ["O", 0.5783, 0.7671, 0.9644], ["O", 0.6213, 0.2854, 0.872], ["O", 0.3874, 0.811, 0.7066], ["Hf", 0.0653, 0.5834, 0.5592], ["Hf", 0.6898, 0.5415, 0.7479], ["Hf", 0.9388, 0.4011, 0.7709], ["O", 0.1094, 0.2117, 0.8799], ["O", 0.421, 0.7895, 0.8454], ["O", 0.8576, 0.8335, 0.9679], ["Hf", 0.6732, 0.5355, 0.8914], ["O", 0.2784, 0.5714, 0.8638], ["Hf", 0.4297, 0.6125, 0.8241], ["O", 0.129, 0.8416, 0.6107], ["O", 0.5883, 0.0284, 0.6293], ["O", 0.0649, 0.4781, 0.8691], ["O", 0.405, 0.3543, 0.4769], ["O", 0.7947, 0.1941, 0.6413], ["O", 0.1653, 0.6608, 0.6917], ["Hf", 0.298, 0.4766, 0.6125], ["Hf", 0.7821, 0.9753, 0.8188], ["Hf", 0.7273, 0.2522, 0.8208], ["O", 0.0189, 0.0128, 0.5063], ["Hf", 0.9116, 0.0214, 0.9049], ["Hf", 0.5085, 0.311, 0.54], ["Hf", 0.5627, 0.6685, 0.5426], ["O", 0.6365, 0.5166, 0.6903], ["O", 0.4103, 0.0191, 0.7793], ["O", 0.9265, 0.2783, 0.826], ["O", 0.6108, 0.9655, 0.8105], ["Hf", 0.4447, 0.7904, 0.914], ["O", 0.4179, 0.1666, 0.5388], ["Hf", 0.0251, 0.9441, 0.7446], ["Hf", 0.6048, 0.1298, 0.9113], ["O", 0.0804, 0.7129, 0.8655], ["Hf", 0.4936, 0.9157, 0.6698], ["O", 0.5492, 0.9417, 0.9017], ["O", 0.8982, 0.8414, 0.5588], ["O", 0.4597, 0.0739, 0.6975], ["O", 0.6062, 0.2776, 0.5933], ["O", 0.9202, 0.1838, 0.9333], ["Hf", 0.0696, 0.8937, 0.551], ["Hf", 0.4176, 0.4434, 0.932], ["Hf", 0.1234, 0.8863, 0.8588], ["O", 0.783, 0.0596, 0.5577], ["O", 0.5041, 0.4821, 0.8711], ["O", 0.9271, 0.2773, 0.5594], ["O", 0.3776, 0.9077, 0.4599], ["O", 0.7589, 0.1103, 0.8668], ["Hf", 0.4431, 0.9664, 0.8358], ["O", 0.6409, 0.9497, 0.7179], ["Hf", 0.11, 0.1938, 0.8119], ["O", 0.4075, 0.5285, 0.6564], ["O", 0.1374, 0.4181, 0.5888], ["O", 0.6639, 0.7303, 0.4911], ["Hf", 0.3228, 0.085, 0.5838], ["O", 0.9899, 0.6309, 0.6167], ["Hf", 0.977, 0.334, 0.8916], ["O", 0.6816, 0.2681, 0.5126], ["O", 0.2605, 0.9992, 0.8572], ["Hf", 0.0465, 0.7552, 0.6598], ["Hf", 0.7449, 0.916, 0.529], ["Hf", 0.095, 0.2832, 0.5502], ["O", 0.3945, 0.6297, 0.9329], ["O", 0.2506, 0.9366, 0.5474], ["O", 0.0125, 0.382, 0.9518], ["O", 0.879, 0.9976, 0.7056], ["O", 0.6149, 0.772, 0.6667], ["O", 0.3865, 0.8737, 0.9794], ["Hf", 0.7708, 0.837, 0.7002], ["Hf", 0.2053, 0.6436, 0.9147], ["O", 0.8974, 0.6041, 0.5434], ["O", 0.7927, 0.3417, 0.9798], ["O", 0.9163, 0.2892, 0.7253], ["O", 0.3604, 0.4383, 0.805], ["O", 0.6193, 0.4946, 0.9506], ["O", 0.1247, 0.8443, 0.7877], ["Hf", 0.8136, 0.1638, 0.7031], ["O", 0.7443, 0.0044, 0.9426], ["O", 0.1387, 0.8882, 0.7011], ["O", 0.6739, 0.7983, 0.5676], ["O", 0.6632, 0.5886, 0.5927], ["O", 0.7977, 0.6493, 0.9202], ["O", 0.3925, 0.3888, 0.9958], ["O", 0.2898, 0.6438, 0.7825], ["O", 0.511, 0.2702, 0.945], ["O", 0.8688, 0.5392, 0.7393], ["O", 0.7405, 0.7131, 0.7461], ["Hf", 0.5577, 0.6135, 0.6457], ["O", 0.0801, 0.0997, 0.7619], ["O", 0.3868, 0.1987, 0.627], ["O", 0.6015, 0.7002, 0.8867], ["O", 0.2617, 0.8067, 0.9075], ["O", 0.8423, 0.8803, 0.4705], ["O", 0.0382, 0.662, 0.9453], ["O", 0.3393, 0.324, 0.8948], ["O", 0.8114, 0.8825, 0.8754], ["Hf", 0.5496, 0.18, 0.6497], ["O", 0.373, 0.9251, 0.6182], ["Hf", 0.7182, 0.8112, 0.9238], ["O", 0.8552, 0.7905, 0.6455], ["Hf", 0.1884, 0.5078, 0.8121], ["Hf", 0.5601, 0.08, 0.7522], ["O", 0.7636, 0.1192, 0.7771], ["O", 0.9867, 0.0196, 0.8437], ["O", 0.6418, 0.2039, 0.7083], ["Hf", 0.9139, 0.6899, 0.7732], ["Hf", 0.2421, 0.7642, 0.7335], ["O", 0.0449, 0.5695, 0.7833], ["O", 0.0752, 0.4634, 0.5089], ["O", 0.1848, 0.2368, 0.4974], ["O", 0.0516, 0.9311, 0.9158], ["O", 0.7553, 0.4015, 0.7877], ["O", 0.1149, 0.3551, 0.7869], ["O", 0.163, 0.1515, 0.5828], ["O", 0.9518, 0.7746, 0.717], ["Hf", 0.9396, 0.6104, 0.8826], ["O", 0.5505, 0.5086, 0.5086], ["Hf", 0.4395, 0.3079, 0.8364], ["O", 0.8802, 0.3646, 0.4726], ["O", 0.8468, 0.6441, 0.8314], ["O", 0.2383, 0.4912, 0.9516]]}, "definitions": "The barrier for holes is the channel's valence edge less the insulator's, and that for electrons is the insulator's conduction edge less the channel's. By our own rule, the glass's valence edge passes over one filled level for every 20 anions, which in oxides usually puts it 0.2 to 0.7 eV under the highest, and with nitrogen can put it further. Its conduction edge passes over up to as many empty levels that are spread over fewer than ten atoms.", "run_times": ["r²SCAN and HSE06 on the channel's crystal in our DFT code (8 atoms): 44 s on 16 vCPUs (Intel Xeon).", "melt, quench and vibrations of the glass with PET-MAD, 6 runs (99 atoms): 858 to 1,550 s each on 4 vCPUs (AMD EPYC, Intel Xeon).", "r²SCAN relaxation of the glass in our DFT code, 6 runs (99 atoms): 121 to 575 s each on 16 vCPUs (AMD EPYC, Intel Xeon).", "levels of the glass in our DFT code, once with HSE06 and twice with dielectric-dependent PBE0, 6 runs (99 atoms): 457 to 883 s each on 16 vCPUs (AMD EPYC, Intel Xeon).", "melt and quench of the insulator on the channel with PET-MAD, 10 runs (227 atoms): 602 to 954 s each on 16 vCPUs (AMD EPYC, Intel Xeon).", "r²SCAN relaxation of the stack in our DFT code, 10 runs (227 atoms): 292 to 661 s each on 16 vCPUs (AMD EPYC, Intel Xeon)."]}